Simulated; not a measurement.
{"series": "Ions by the loss of I from SiHₙI2, in the gas", "what_changes": "the number of H ligands, n", "about": "These values are gathered from the members' own records, and the series may have further members that aren't given here. A pair of members is compared in the methods that have both. The methods disagree on it if two put it in opposite orders, each by more than any stated margin, and it's otherwise too close to tell if one is within that margin. Signs are counted likewise. A percentage is null where the mean size is within the margin. Agreement between methods doesn't show that they're right.", "quantities": [{"quantity": "the threshold at 0 K of dissociative attachment, with the electron on what is lost, in eV", "methods_and_checks": ["A threshold is the least energy that an electron has to bring for the parts at rest, with no barrier or resonance calculated, and a negative one means that the step gives out energy. Single points in PySCF, in a triple-zeta basis with diffuse functions (quadruple zeta for CCSD(T)), on ωB97X-D3(BJ) structures, with a shared spin–orbit shift and, unless the value is vertical, zero-point energy. A member may never have been made. Each ion has the lowest form that any start reached. Other isomers weren't searched for, and may lie lower. Thresholds of attachment aren't checked against measurements."], "members": [{"member": "e⁻ + SiI2 → SiI + I⁻", "ωB97M-V": -0.11, "PBE0-D3(BJ)": -0.09, "r²SCAN-D4": -0.16, "B2GP-PLYP-D3(BJ)": -0.08, "CCSD(T)": -0.19}, {"member": "e⁻ + SiHI2 → SiHI + I⁻", "ωB97M-V": -1.2, "PBE0-D3(BJ)": -0.83, "r²SCAN-D4": -0.79, "B2GP-PLYP-D3(BJ)": -0.94, "CCSD(T)": -1.13}, {"member": "e⁻ + SiH2I2 → SiH2I + I⁻", "ωB97M-V": 0.12, "PBE0-D3(BJ)": 0.08, "r²SCAN-D4": -0.04, "B2GP-PLYP-D3(BJ)": 0.13, "CCSD(T)": 0.07}], "agreement": {"margin": 0.05, "all methods": {"on_each_member's_sign": {"agree": 2, "disagree": 0, "too_close_to_tell": 1}, "on_each_pair's_order": {"agree": 3, "disagree": 0}}, "PBE0-D3(BJ) against ωB97M-V": {"on_each_member's_sign": {"agree": 3, "disagree": 0}, "on_each_pair's_order": {"agree": 3, "disagree": 0}, "mean_difference": 0.117, "mean_absolute_difference_as_percent_of_the_mean_size": 30.1, "mean_absolute_difference_in_changes_between_members_as_percent_of_their_mean_size": 31.1}, "r²SCAN-D4 against ωB97M-V": {"on_each_member's_sign": {"agree": 2, "disagree": 0, "too_close_to_tell": 1}, "on_each_pair's_order": {"agree": 3, "disagree": 0}, "mean_difference": 0.0667, "mean_absolute_difference_as_percent_of_the_mean_size": 43.4, "mean_absolute_difference_in_changes_between_members_as_percent_of_their_mean_size": 43.2}, "B2GP-PLYP-D3(BJ) against ωB97M-V": {"on_each_member's_sign": {"agree": 3, "disagree": 0}, "on_each_pair's_order": {"agree": 3, "disagree": 0}, "mean_difference": 0.1, "mean_absolute_difference_as_percent_of_the_mean_size": 21.0, "mean_absolute_difference_in_changes_between_members_as_percent_of_their_mean_size": 18.9}, "CCSD(T) against ωB97M-V": {"on_each_member's_sign": {"agree": 3, "disagree": 0}, "on_each_pair's_order": {"agree": 3, "disagree": 0}, "mean_difference": -0.02, "mean_absolute_difference_as_percent_of_the_mean_size": 14.0, "mean_absolute_difference_in_changes_between_members_as_percent_of_their_mean_size": 11.4}}}, {"quantity": "the threshold at 0 K of dissociative ionisation, in eV", "methods_and_checks": ["A threshold is the least energy that an electron has to bring for the parts at rest, with no barrier or resonance calculated, and a negative one means that the step gives out energy. Single points in PySCF, in a triple-zeta basis with diffuse functions (quadruple zeta for CCSD(T)), on ωB97X-D3(BJ) structures, with a shared spin–orbit shift and, unless the value is vertical, zero-point energy. A member may never have been made. Each ion has the lowest form that any start reached. Other isomers weren't searched for, and may lie lower. The check that follows covers only the members that are marked as within it. On 16 measured thresholds of dissociative ionisation (of halomethanes, three hydrides and three carbonyls), ωB97M-V is off by a mean of 0.25 eV (2.1%), which passes the limit of 3% that was set beforehand, as do its trends."], "members": [{"member": "e⁻ + SiI2 → SiI⁺ + I + 2 e⁻", "ωB97M-V": 9.9, "PBE0-D3(BJ)": 10.21, "r²SCAN-D4": 10.2, "B2GP-PLYP-D3(BJ)": 9.99, "CCSD(T)": 9.93}, {"member": "e⁻ + SiHI2 → SiHI⁺ + I + 2 e⁻", "ωB97M-V": 10.53, "PBE0-D3(BJ)": 10.78, "r²SCAN-D4": 10.76, "B2GP-PLYP-D3(BJ)": 10.61, "CCSD(T)": 10.58}, {"member": "e⁻ + SiH2I2 → SiH2I⁺ + I + 2 e⁻", "ωB97M-V": 10.61, "PBE0-D3(BJ)": 10.78, "r²SCAN-D4": 10.76, "B2GP-PLYP-D3(BJ)": 10.62, "CCSD(T)": 10.62}], "agreement": {"margin": 0.05, "all methods": {"on_each_member's_sign": {"agree": 3, "disagree": 0}, "on_each_pair's_order": {"agree": 2, "disagree": 0, "too_close_to_tell": 1}}, "PBE0-D3(BJ) against ωB97M-V": {"on_each_member's_sign": {"agree": 3, "disagree": 0}, "on_each_pair's_order": {"agree": 2, "disagree": 0, "too_close_to_tell": 1}, "mean_difference": 0.243, "mean_absolute_difference_as_percent_of_the_mean_size": 2.4, "mean_absolute_difference_in_changes_between_members_as_percent_of_their_mean_size": 19.7}, "r²SCAN-D4 against ωB97M-V": {"on_each_member's_sign": {"agree": 3, "disagree": 0}, "on_each_pair's_order": {"agree": 2, "disagree": 0, "too_close_to_tell": 1}, "mean_difference": 0.227, "mean_absolute_difference_as_percent_of_the_mean_size": 2.2, "mean_absolute_difference_in_changes_between_members_as_percent_of_their_mean_size": 21.1}, "B2GP-PLYP-D3(BJ) against ωB97M-V": {"on_each_member's_sign": {"agree": 3, "disagree": 0}, "on_each_pair's_order": {"agree": 2, "disagree": 0, "too_close_to_tell": 1}, "mean_difference": 0.06, "mean_absolute_difference_as_percent_of_the_mean_size": 0.6, "mean_absolute_difference_in_changes_between_members_as_percent_of_their_mean_size": 11.3}, "CCSD(T) against ωB97M-V": {"on_each_member's_sign": {"agree": 3, "disagree": 0}, "on_each_pair's_order": {"agree": 2, "disagree": 0, "too_close_to_tell": 1}, "mean_difference": 0.03, "mean_absolute_difference_as_percent_of_the_mean_size": 0.3, "mean_absolute_difference_in_changes_between_members_as_percent_of_their_mean_size": 5.6}}}, {"quantity": "the threshold at 0 K of dissociative attachment, with the electron on what remains, in eV", "methods_and_checks": ["A threshold is the least energy that an electron has to bring for the parts at rest, with no barrier or resonance calculated, and a negative one means that the step gives out energy. Single points in PySCF, in a triple-zeta basis with diffuse functions (quadruple zeta for CCSD(T)), on ωB97X-D3(BJ) structures, with a shared spin–orbit shift and, unless the value is vertical, zero-point energy. A member may never have been made. Each ion has the lowest form that any start reached. Other isomers weren't searched for, and may lie lower. Thresholds of attachment aren't checked against measurements."], "members": [{"member": "e⁻ + SiI2 → SiI⁻ + I", "ωB97M-V": 1.4, "PBE0-D3(BJ)": 1.31, "r²SCAN-D4": 1.22, "B2GP-PLYP-D3(BJ)": 1.4, "CCSD(T)": 1.23}, {"member": "e⁻ + SiHI2 → SiHI⁻ + I", "ωB97M-V": 0.32, "PBE0-D3(BJ)": 0.54, "r²SCAN-D4": 0.54, "B2GP-PLYP-D3(BJ)": 0.53, "CCSD(T)": 0.33}, {"member": "e⁻ + SiH2I2 → SiH2I⁻ + I", "ωB97M-V": 0.78, "PBE0-D3(BJ)": 0.97, "r²SCAN-D4": 0.95, "B2GP-PLYP-D3(BJ)": 0.98, "CCSD(T)": 0.82}], "agreement": {"margin": 0.05, "all methods": {"on_each_member's_sign": {"agree": 3, "disagree": 0}, "on_each_pair's_order": {"agree": 3, "disagree": 0}}, "PBE0-D3(BJ) against ωB97M-V": {"on_each_member's_sign": {"agree": 3, "disagree": 0}, "on_each_pair's_order": {"agree": 3, "disagree": 0}, "mean_difference": 0.107, "mean_absolute_difference_as_percent_of_the_mean_size": 20.0, "mean_absolute_difference_in_changes_between_members_as_percent_of_their_mean_size": 28.7}, "r²SCAN-D4 against ωB97M-V": {"on_each_member's_sign": {"agree": 3, "disagree": 0}, "on_each_pair's_order": {"agree": 3, "disagree": 0}, "mean_difference": 0.07, "mean_absolute_difference_as_percent_of_the_mean_size": 22.8, "mean_absolute_difference_in_changes_between_members_as_percent_of_their_mean_size": 37.0}, "B2GP-PLYP-D3(BJ) against ωB97M-V": {"on_each_member's_sign": {"agree": 3, "disagree": 0}, "on_each_pair's_order": {"agree": 3, "disagree": 0}, "mean_difference": 0.137, "mean_absolute_difference_as_percent_of_the_mean_size": 16.4, "mean_absolute_difference_in_changes_between_members_as_percent_of_their_mean_size": 19.4}, "CCSD(T) against ωB97M-V": {"on_each_member's_sign": {"agree": 3, "disagree": 0}, "on_each_pair's_order": {"agree": 3, "disagree": 0}, "mean_difference": -0.04, "mean_absolute_difference_as_percent_of_the_mean_size": 8.8, "mean_absolute_difference_in_changes_between_members_as_percent_of_their_mean_size": 19.4}}}]}